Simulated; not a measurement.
{"formula": "Ag4PuF10", "space_group": "I4/m", "property": "magnetic ordering temperature, exchange couplings and magnons", "method": {"name": "r²SCAN linear response, with a classical Monte Carlo", "program": "The DFT code and UppASD 6.0.2", "known_error": "Our tests had too few crystals with such spins to give its error, but a weak ferromagnet's temperature can be over ten times too high."}, "notes": ["These values belong to the calculated collinear order, which may well not be the real one, and another order would have others.", "The spins are turned slightly, with all the electrons free to relax, and the energy is mapped on E = −Σ J e·e over pairs of unit vectors, so a positive J favours parallel spins.", "The response is on a k-mesh of 486 points, with 162 empty bands and a smearing of 0.1 eV.", "The response leaves out the U with which the crystal was relaxed.", "The Curie–Weiss temperature is much rougher than an ordering temperature, and can have the wrong sign where couplings compete.", "An element's sites are numbered as they come in the structure.", "The remaining notes are on the crystal's structure and ground state.", "r²SCAN+U can choose the wrong magnetic order, or give one to a crystal that really has none."], "caution": "Some of these results are doubtful; see the notes after them.", "values": {"curie_temperature_K": null}, "structure": {"cell": {"a": 8.748, "c": 5.511}, "sites": [["Ag", "8h", 0.1935, 0.411, 0], ["Pu", "2a", 0, 0, 0], ["F", "4d", 0, 0.5, 0.25], ["F", "16i", 0.1171, 0.1726, 0.2412]], "relaxed_in": "r²SCAN+U (U = 1 eV on Pu)", "starting_structure": "a calculated one from the Alexandria database"}, "ground_state": {"method": "r²SCAN+U", "program": "dft", "energy_above_hull_meV_per_atom": 23, "magnetic_order": "ferrimagnetic"}, "notes_on_the_results": {"notes": ["Because of the f moments of Pu, none of the figures below is given as a value.", "An oxide or a halide without a gap is often a false metal, whose couplings can be far from the real crystal's.", "In this calculation it is a metal. Its spins are Ag 0.47 and Pu 3.90 μB, with what they induce around them. The moment on F1 (0.17 μB) counts as induced, and not as a spin. Divalent silver is like divalent copper, for which KCuF₃ came out over four times too warm, and it has hardly been tested here. Spin–orbit coupling is left out, and the functional describes the f moments of Pu badly, so what follows may be far from the truth.", "The chief couplings in meV, each with the first atom's number of such neighbours and how their spins lie: Ag–Ag +27.4 (1 at 3.73 Å, parallel), +2.5 (4 at 3.81 Å, parallel), +1.1 (1 at 3.95 Å, parallel), +0.7 (1 at 3.95 Å, parallel), +1.7 (1 at 4.06 Å, parallel), +1.1 (1 at 4.06 Å, parallel); Ag–Pu −5.2 (1 at 3.92 Å, opposed), −3.7 (1 at 3.92 Å, opposed), −0.47 (0.5 at 3.97 Å, opposed), −0.33 (0.5 at 3.97 Å, opposed).", "All of one atom's couplings add up to: Ag +51.4, Pu +37.7 meV. In such a sum each counts as positive where it favours this order. The model fades them out between 7 and 14 Å, and each sum is of the faded ones, though the chief couplings are given whole. Pairs that the crystal's symmetry relates have different couplings in this order, which no Heisenberg model on a rigid lattice would give. One cause may be that the order strains the cell, so that the pairs' lengths differ from those listed by up to 0.02 Å. The couplings are therefore averaged for all but the magnons, and then add up to: Ag +51.4, Pu +37.7 meV. In the model, parallel spins lie 15 meV per spin above this order, with the structure held.", "In the model this order is stable against every small turn, so no spiral, canting or other order lies lower.", "In a classical Monte Carlo (UppASD) it orders at 116 K, against 190 K in mean field. Pairs with the small moments of Ag carry 99% of the couplings. Such moments change their size as they turn, which the model leaves out, so the temperatures are rough. The Curie–Weiss temperature is −19 K. In a ferrimagnet the Curie–Weiss temperature describes only the susceptibility far above the transition, and says little about the transition itself.", "Magnons, by UppASD's linear spin-wave theory without anisotropy: their band is 353 meV wide, and the stiffness D of ħω = Dq² is 440 meV Å², the geometric mean of three principal values that run from 370 to 520. That is an exchange stiffness A of 1.7 pJ/m. The higher magnons would be broadened by the electrons' spin flips.", "The remaining notes are on the crystal's structure and ground state.", "The ground state's moments on plutonium are the spins alone, without the orbital moments that spin–orbit coupling brings. The real moments on plutonium, and their order, may be quite different, or they may vanish.", "An order of the f orbitals strains the crystal by up to 0.3% and shifts atoms by up to 0.02 Å, which is averaged out in the structure that is given.", "The ground state's Fermi level lies about 0.3 eV below a gap of about 1.3 eV, with 2 holes between them for every 15 atoms.", "The crystal comes out as a metal with its U, which suits insulators: a U favours moments, and an order of charges or orbitals that would open a gap can be missed."]}, "run_times": {"this_property": ["r²SCAN single point (15 atoms, 75 k-points, spin-polarised, light settings): 78 s on 4 vCPUs (Intel Xeon).", "r²SCAN single point with exchange couplings (15 atoms, 486 k-points, spin-polarised): 1.7 h on 32 vCPUs (Intel Xeon).", "UppASD, classical Heisenberg Monte Carlo temperature scan with the model's ground state and spin waves (5 spins and 644 couplings per cell, supercells of some thousands of spins): 21 s on 16 vCPUs (AMD EPYC).", "Together these used 55 vCPU-hours."]}}